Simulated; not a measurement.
{"formula": "Li2EuHfF8", "space_group": "I-4", "property": "electric field gradients and quadrupole couplings", "method": {"name": "r²SCAN", "program": "dft", "known_error": "In our tests on 74 crystals, none a known magnet or with a U, 83 quadrupole couplings lay typically 10% from the measured ones, but small ones can be far off, and in four salts with nearly degenerate d orbitals Fe's Mössbauer splittings were mostly 1.6 to 3 times too large."}, "notes": ["The gradients are for atoms at rest. Vzz is the tensor's principal value of largest size. A coupling is the size of eQVzz/h, for the isotope's tabulated quadrupole moment Q (Stone, IAEA, INDC(NDS)-0833, 2021). A site's number counts its element's sites in the structure's order.", "Spin–orbit coupling is left out, which can move the gradients at and beside Eu and Hf. In our tests it moved some heavy elements' by next to nothing, and Bi's in Bi₂Se₃ by over half.", "We haven't compared a gradient at Eu with measurement, so the known error doesn't cover it.", "The gradients are those of the magnetic state, whose order, uneven filling of the orbitals or slight distortion can give a site a gradient or an asymmetry that the structure's symmetry forbids. Where it makes a site's atoms differ, the largest is given. An NQR line leaves out the hyperfine field of that order, which would split it.", "The remaining notes are on the crystal's structure and ground state.", "r²SCAN can make the volume of a compound of divalent Eu 5% too small.", "r²SCAN puts europium's filled 4f states too high, so the real gap may be much wider than r²SCAN's.", "With spin–orbit coupling a gap in r²SCAN is usually too narrow, so it needn't be nearer the real one than the gap without.", "r²SCAN can choose the wrong magnetic order, or give one to a crystal that really has none."], "caution": "The crystal's structure or ground state is in some doubt; see the notes after the results.", "values": {"sites": {"Li1": {"Vzz_1e21_V_per_m2": 0.007, "asymmetry": 0.0, "Vzz_axis": "along c", "isotope": "7Li", "quadrupole_coupling_size_MHz": 0.0068, "highest_NQR_line_MHz": 0.0034}, "Li2": {"Vzz_1e21_V_per_m2": 0.22, "asymmetry": 0.0, "Vzz_axis": "along c", "isotope": "7Li", "quadrupole_coupling_size_MHz": 0.216, "highest_NQR_line_MHz": 0.108}, "Eu": {"Vzz_1e21_V_per_m2": -7.26, "asymmetry": 0.0, "isotope": "151Eu", "quadrupole_coupling_size_MHz": 159, "highest_NQR_line_MHz": 47.6}, "Hf": {"Vzz_1e21_V_per_m2": -0.89, "asymmetry": 0.0, "isotope": "177Hf", "quadrupole_coupling_size_MHz": 72.2, "highest_NQR_line_MHz": 15.5}, "F1": {"Vzz_1e21_V_per_m2": 6.01, "asymmetry": 0.43}, "F2": {"Vzz_1e21_V_per_m2": 5.97, "asymmetry": 0.62}}}, "structure": {"cell": {"a": 5.159, "c": 10.949}, "sites": [["Li", "2a", 0, 0, 0], ["Li", "2c", 0, 0.5, 0.25], ["Eu", "2b", 0, 0, 0.5], ["Hf", "2d", 0, 0.5, 0.75], ["F", "8g", 0.1292, 0.2849, 0.9078], ["F", "8g", 0.1852, 0.7886, 0.3129]], "relaxed_in": "r²SCAN", "starting_structure": "a calculated one, made by putting other elements into a structure from the Materials Project or the Crystallography Open Database and relaxing it with the learned potential PET-OMat"}, "ground_state": {"method": "r²SCAN", "program": "dft", "energy_above_hull_meV_per_atom": 2, "magnetic_order": "ferromagnetic", "kind_of_order_is_decided_in_this_method": false}, "notes_on_the_results": {"notes": ["The remaining notes are on the crystal's structure and ground state.", "The magnetic order is undecided, since the lowest states are too close to rank with confidence."]}, "run_times": {"this_property": ["r²SCAN single point with electric field gradients (12 atoms, 256 k-points, spin-polarised): 45 s on 4 vCPUs (AMD EPYC)."]}}